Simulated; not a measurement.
{"formula": "IrIn2SnBr", "space_group": "P4/mmm", "property": "relaxed structure and formation energy", "method": {"name": "r²SCAN+rVV10", "program": "dft"}, "notes": ["A learned potential took the relaxation's first steps, and DFT finished it. No distortion of lower symmetry was looked for, except any that an order of spins or orbitals brings, so the crystal may be unstable against one.", "The values with spin–orbit coupling rest on a further run, with no atom moved. All the others leave it out.", "The hull is built from a list of measured and predicted phases of these elements, in the same method. Most of those were relaxed by a learned potential and then loosely by DFT, which in a few left the potential's cell as it was.", "In our tests the cohesive energies of 22 transition metals missed by 0.4 eV per atom on average, and a compound carries its elements' errors in proportion.", "Our list of phases has no other structure of this formula, so none was compared.", "Its two gaps alone don't show whether spin–orbit coupling has inverted the bands."], "caution": "Some of these results are doubtful; see the notes after them.", "values": {"formation_energy_eV_per_atom": -0.501, "energy_above_hull_meV_per_atom": 9, "cohesive_energy_eV_per_atom": 4.07, "band_gap_eV": 0.0, "states_at_fermi_level_per_eV_per_atom": 0.009, "unenhanced_sommerfeld_coefficient_mJ_per_K2_per_mol_of_atoms": 0.02, "density_g_per_cm3": 7.64, "volume_Å3_per_atom": 26.98, "magnetic_order": "none", "formation_energy_with_spin_orbit_eV_per_atom": -0.498, "band_gap_with_spin_orbit_eV": 0.12, "dimensions_of_bonding": 3, "is_polar": false, "nearest_neighbours_Å": {"Ir–Sn": 2.5, "Ir–In": 2.6, "In–Br": 3.6}, "neighbours": {"Ir": "2 Sn at 2.50 Å and 4 In at 2.60 Å", "In": "2 Ir at 2.60 Å (180° apart), 4 Sn at 3.60 Å and 4 Br at 3.60 Å", "Sn": "2 Ir at 2.50 Å (180° apart)", "Br": "8 In at 3.60 Å [distorted BrIn₈ cube]"}, "shortest_distances_of_other_pairs_Å": {"In–In": 3.67}, "lowest_mixture_of_other_formulas": [{"formula": "Ir3In3Sn4", "space_group": "Im-3m", "share_of_atoms": 0.5, "formation_energy_eV_per_atom": -0.36, "structure_is_from": "our own calculations"}, {"formula": "IrIn3", "space_group": "Pnma", "share_of_atoms": 0.2, "formation_energy_eV_per_atom": -0.267, "structure_is_from": "the Materials Project"}, {"formula": "InBr3", "space_group": "C2/m", "share_of_atoms": 0.167, "formation_energy_eV_per_atom": -1.007, "structure_is_from": "the Materials Project"}, {"formula": "In7Br9", "space_group": "Pa-3", "share_of_atoms": 0.133, "formation_energy_eV_per_atom": -0.812, "structure_is_from": "the Materials Project"}], "energy_above_that_mixture_meV_per_atom": 9}, "structure": {"cell": {"a": 5.194, "c": 5}, "sites": [["Ir", "1a", 0, 0, 0], ["In", "2f", 0, 0.5, 0], ["Sn", "1b", 0, 0, 0.5], ["Br", "1d", 0.5, 0.5, 0.5]], "relaxed_in": "r²SCAN+rVV10", "before_relaxation": {"source": "a calculated one from the Open Quantum Materials Database", "space_group": "P4/mmm", "cell": {"a": 5.254, "c": 5.063}, "sites": [["Ir", "1a", 0, 0, 0], ["In", "2f", 0, 0.5, 0], ["Sn", "1b", 0, 0, 0.5], ["Br", "1d", 0.5, 0.5, 0.5]]}}, "notes_on_the_results": {"notes": ["The states at the Fermi level are averaged over about 0.1 eV. The mesh of k-points doesn't resolve so few, so they and the Sommerfeld coefficient are only rough.", "Through its 4 Br, In shares edges with 8 In, and corners with 12 In (In–Br–In 119 to 180°). That count leaves out Ir and Sn.", "The formation energy is relative to fcc Ir, fcc In, grey Sn and solid Br₂.", "No moments survive from a start with parallel spins.", "Any gap is under 0.05 eV, as the valence and conduction bands touch or nearly do.", "Its bands, in r²SCAN+rVV10, touch or overlap only slightly, and that functional can close a real gap."], "on_the_method": {"known_error": "On compounds with a large volume per atom in our tests, it missed measured formation enthalpies by 0.06 eV per atom and volumes by 1.7% on average. Its competing phases and elements may have used any of our builds. Put on one zero, their energies agreed within 0.13 meV per atom in nine of ten, but about one magnetic run in fifty ended in another state."}}, "run_times": {"relaxation_and_ground_state": ["The learned potential PET-MAD, first guess at the structure, which DFT may not use (5 atoms): 17 s on 4 vCPUs (AMD EPYC).", "r²SCAN+rVV10 single point, 4 runs (5 atoms): from 8 s (288 k-points) to 11 s (250 k-points, spin-polarised, light settings) on 4 vCPUs (Intel Xeon), summing to 36 s.", "r²SCAN+rVV10 relaxation, 2 runs (5 atoms, 5 steps): 9 s (128 k-points) and 17 s (250 k-points) on 4 vCPUs (Intel Xeon).", "r²SCAN+rVV10 relaxation (5 atoms, 640 k-points, 2 steps): 15 s on 16 vCPUs (Intel Xeon).", "r²SCAN+rVV10 single point with band energies, 2 runs (5 atoms, 180 k-points): 9 s (bands at 4 k-points) and 12 s (bands at 102 k-points) on 4 vCPUs (Intel Xeon).", "r²SCAN+rVV10 single point with band energies (5 atoms, 180 k-points, bands at 486 k-points): 8 s on 16 vCPUs (Intel Xeon).", "r²SCAN+rVV10 single point with density of states (5 atoms, 128 k-points, 1,024-point k-mesh for the density of states): 12 s on 4 vCPUs (Intel Xeon).", "r²SCAN+rVV10+SOC single point with density of states (5 atoms, 128 k-points, 1,024-point k-mesh for the density of states): 32 s on 16 vCPUs (Intel Xeon).", "r²SCAN+rVV10+SOC single point with band energies (5 atoms, 128 k-points, bands at 11 k-points): 18 s on 4 vCPUs (Intel Xeon).", "r²SCAN+rVV10+SOC single point with band energies (5 atoms, 128 k-points, with a search for the band edges over many further k-points): 9 s on 16 vCPUs (Intel Xeon).", "Together these used 26 vCPU-minutes."]}}